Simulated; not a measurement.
{"formula": "Ba2ZnSi", "space_group": "Amm2", "property": "relaxed structure and formation energy", "method": {"name": "r²SCAN", "program": "dft", "known_error": "On alloys and other crystals with few anions or none in our tests, it missed measured formation enthalpies by 0.05 eV per atom and volumes by 1.5% on average. Its competing phases and elements may have used any of our builds. Put on one zero, their energies agreed within 0.13 meV per atom in nine of ten, but about one magnetic run in fifty ended in another state."}, "notes": ["A learned potential took the relaxation's first steps, and DFT finished it. No distortion of lower symmetry was looked for, except any that an order of spins or orbitals brings, so the crystal may be unstable against one.", "The hull is built from a list of measured and predicted phases of these elements, in the same method. Most of those were relaxed by a learned potential and then loosely by DFT, which in a few left the potential's cell as it was.", "A label such as Ba1 counts that element's sites, in the structure's order.", "The formation energy is relative to bcc Ba, hcp Zn and diamond Si.", "Our list of phases has no other structure of this formula, so none was compared."], "caution": "Some of these results are doubtful; see the notes after them.", "structure": {"cell": {"a": 4.43, "b": 4.851, "c": 12.608}, "sites": [["Ba", "2a", 0, 0, 0], ["Ba", "2b", 0.5, 0, 0.2815], ["Zn", "2a", 0, 0, 0.6872], ["Si", "2b", 0.5, 0, 0.5827]], "relaxed_in": "r²SCAN", "before_relaxation": {"source": "a calculated one from the Alexandria database", "space_group": "Amm2", "cell": {"a": 4.466, "b": 4.888, "c": 12.533}, "sites": [["Ba", "2a", 0, 0, 0], ["Ba", "2b", 0.5, 0, 0.2829], ["Zn", "2a", 0, 0, 0.6883], ["Si", "2b", 0.5, 0, 0.583]]}}, "values": {"formation_energy_eV_per_atom": -0.345, "energy_above_hull_meV_per_atom": 59, "cohesive_energy_eV_per_atom": 2.9, "band_gap_eV": 0.0, "states_at_fermi_level_per_eV_per_atom": 0.3, "unenhanced_sommerfeld_coefficient_mJ_per_K2_per_mol_of_atoms": 0.7, "density_g_per_cm3": 4.51, "volume_Å3_per_atom": 33.87, "magnetic_order": "none", "dimensions_of_bonding": 3, "is_polar": true, "nearest_neighbours_Å": {"Zn–Si": 2.58, "Ba–Zn": 3.38, "Ba–Si": 3.45}, "neighbours": {"Ba1": "3 Zn (2 at 3.38 and 1 at 3.94 Å), 4 Si at 3.45 Å and 6 Ba (2 at 4.18 and 4 at 4.29 Å)", "Ba2": "3 Si (2 at 3.49 and 1 at 3.80 Å), 4 Zn at 3.49 Å and 8 Ba (2 at 4.18, 4 at 4.29 and 2 at 4.43 Å)", "Zn": "2 Si at 2.58 Å (119° apart) and 7 Ba (2 at 3.38, 4 at 3.49 and 1 at 3.94 Å)", "Si": "2 Zn at 2.58 Å (119° apart) and 7 Ba (4 at 3.45, 2 at 3.49 and 1 at 3.80 Å)"}, "lowest_mixture_of_other_formulas": [{"formula": "Ba2Si", "space_group": "Pnma", "share_of_atoms": 0.625, "formation_energy_eV_per_atom": -0.448, "structure_is_from": "the Materials Project"}, {"formula": "BaZn5", "space_group": "Cmcm", "share_of_atoms": 0.25, "formation_energy_eV_per_atom": -0.26, "structure_is_from": "the Materials Project"}, {"formula": "BaZnSi", "space_group": "P6_3/mmc", "share_of_atoms": 0.125, "formation_energy_eV_per_atom": -0.468, "structure_is_from": "the Materials Project"}], "energy_above_that_mixture_meV_per_atom": 59}, "notes_on_the_results": {"notes": ["The states at the Fermi level are averaged over about 0.1 eV. Its bands overlap so little that this average may be what gives it most of them, so they and the Sommerfeld coefficient are only rough.", "The relaxed crystal is itself among the listed phases, one from Alexandria.", "No moments survive from a start with parallel spins.", "It has no gap, as the valence and conduction bands overlap, by at least 0.08 eV."]}, "run_times": {"relaxation_and_ground_state": ["The learned potential PET-MAD, first guess at the structure, which DFT may not use (4 atoms): 9 s on 4 vCPUs (AMD EPYC).", "r²SCAN single point, 3 runs (4 atoms): from 8 s (240 k-points, light settings) to 15 s (80 k-points, spin-polarised) on 4 vCPUs (AMD EPYC), summing to 36 s.", "r²SCAN relaxation (4 atoms, 270 k-points, 5 steps): 13 s on 4 vCPUs (AMD EPYC).", "r²SCAN relaxation (4 atoms, 1,600 k-points, 4 steps): 17 s on 16 vCPUs (AMD EPYC).", "r²SCAN single point with band energies, 3 runs (4 atoms, 336 k-points): from 8 s (bands at 15 k-points) to 22 s (bands at 268 k-points) on 4 vCPUs (AMD EPYC), summing to 39 s.", "r²SCAN single point with band energies (4 atoms, 336 k-points, bands at 879 k-points): 12 s on 16 vCPUs (AMD EPYC).", "Together these used 14 vCPU-minutes."]}}